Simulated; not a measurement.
{"formula": "C13H10Br2N2O", "space_group": "P2_12_12", "property": "effective masses", "method": {"name": "r²SCAN+rVV10 without spin–orbit coupling or phonons, as the bare bands' conductivity masses, averaged over each edge's carriers at 300 K", "program": "The DFT code and BoltzTraP2 26.3.1"}, "notes": ["A carrier's mass is the harmonic mean over directions.", "The distance to the next band is the least at one k-point, among the states within 0.1 eV of the edge.", "A density-of-states mass gives the effective density of states at 300 K, and can lie under the conductivity mass where a band isn't parabolic.", "Coordinates of k are in the reciprocal axes of the conventional cell.", "The remaining notes are on the crystal's structure and ground state.", "In a crystal of molecules, the gap in r²SCAN+rVV10 was typically 35 to 45% narrower than by G₀W₀ in our tests."], "values": {"electron_mass_mₑ": 4.1, "electron_masses_by_direction_mₑ": {"along c": 2.1, "along b": 4.4, "along a": 30}, "electron_density_of_states_mass_mₑ": 6.5, "effective_density_of_conduction_states_at_300_K_per_cm3": 4.2e+20, "conduction_bottom_at": "zone-boundary point k = (0.5, 0.5, 0)", "distance_to_the_next_conduction_band_eV": 0.0, "hole_mass_mₑ": 5.2, "hole_masses_by_direction_mₑ": {"along b": 3.3, "along a": 6.3, "along c": 8.5}, "hole_density_of_states_mass_mₑ": 4.4, "effective_density_of_valence_states_at_300_K_per_cm3": 2.3e+20, "valence_top_at": "zone-boundary point k = (0, 0, 0.5)", "distance_to_the_next_valence_band_eV": 0.0}, "structure": {"cell": {"a": 9.323, "b": 14.696, "c": 4.527}, "sites": [["C", "2a", 0, 0, 0.2139], ["C", "4c", 0.1122, 0.2292, 0.0693], ["C", "4c", 0.1354, 0.1412, 0.1746], ["C", "4c", 0.1826, 0.6983, 0.4977], ["C", "4c", 0.1919, 0.3002, 0.1858], ["C", "4c", 0.2053, 0.7868, 0.597], ["C", "4c", 0.2394, 0.1256, 0.3907], ["H", "4c", 0.0319, 0.2414, 0.901], ["H", "4c", 0.0397, 0.068, 0.829], ["H", "4c", 0.1023, 0.6857, 0.3296], ["H", "4c", 0.1455, 0.8436, 0.5069], ["H", "4c", 0.2408, 0.5573, 0.5301], ["O", "2a", 0, 0, 0.4879], ["N", "4c", 0.0545, 0.07, 0.0521], ["Br", "4c", 0.1524, 0.4199, 0.0482]], "relaxed_in": "r²SCAN+rVV10", "starting_structure": "a measured one from the Crystallography Open Database"}, "ground_state": {"method": "r²SCAN+rVV10", "program": "dft", "energy_above_hull_meV_per_atom": 280, "magnetic_order": "none"}, "notes_on_the_results": {"notes": ["Two bands meet at the conduction bottom, to within 5 meV."], "on_the_method": {"known_error": "We have no test on crystals of molecules or on bands as narrow as its electrons' and holes', whose masses depend strongly on the functional, and whose real carriers often hop as small polarons."}}, "run_times": {"this_property": ["r²SCAN+rVV10 single point with band energies, 6 runs (56 atoms, 16 k-points): from 16 s (bands at 10 k-points) to 3.7 min (bands at 320 k-points) on 16 vCPUs, summing to 8.8 min.", "BoltzTraP2, band interpolation and Boltzmann transport (56 atoms, 10 bands, 387 irreducible k-points): 7 s on 4 vCPUs (Intel Xeon).", "Together these used 2.4 vCPU-hours."]}}